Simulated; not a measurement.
{"series": "Binding of C₁₀H₁₂N₂O₈⁴⁻, to give M(III) with 1 × ethylenediaminetetraacetate, at a net charge of −1", "what_changes": "the element M", "about": "These values are gathered from the members' own records, and the series may have further members that aren't given here. A pair of members is compared in the methods that have both. The methods disagree on it if two put it in opposite orders, each by more than any stated margin, and it's otherwise too close to tell if one is within that margin. Signs are counted likewise. A percentage is null where the mean size is within the margin. Agreement between methods doesn't show that they're right.", "quantities": [{"quantity": "log₁₀ K of binding, with 12 outer waters", "methods_and_checks": ["Single points in def2-TZVPD and SMD water, with any CCSD(T) in a local approximation (DLPNO) and near its basis limit, on B3LYP-D4's structures and vibrations of the lowest forms that a learned potential proposed, at 25 °C. Any CCSD(T) has ωB97M-V's outer waters. All methods share their arrangements, which scatter by about 6 kJ/mol a solute, so small differences between members may be chance. Against 553 binding constants that were measured, or follow from measured constants, ωB97M-V's values with 12 outer waters were 2.5 powers of ten off on average (50% of their mean size), with a mean error of +1.8. The other methods' average misses were: PBE0-D3(BJ) 3.3, r²SCAN-D4 2.9, CCSD(T) 2.5 (on 131). Between like-charged cases that differ only in the ion or the ligand, the 2741 changes were off by 67% of their measured mean size, and 92% of the 1754 of a power of ten or more had the right sign. Within one oxidation state, the 2708 changes were off by 67% of their measured mean size, and 92% of the 1736 of a power of ten or more had the right sign. The check of ωB97M-V, whose marks were 2 powers of ten, 50% and 85%, was missed."], "members": [{"member": "Al", "note": "[Al(H₂O)₆]³⁺ + C₁₀H₁₂N₂O₈⁴⁻ ⇌ [Al(C₁₀H₁₂N₂O₈)]⁻ + 6 H₂O.", "ωB97M-V": 32.7, "PBE0-D3(BJ)": 36.0, "r²SCAN-D4": 31.8}, {"member": "Sc", "note": "[Sc(H₂O)₇]³⁺ + C₁₀H₁₂N₂O₈⁴⁻ ⇌ [Sc(C₁₀H₁₂N₂O₈)(H₂O)]⁻ + 6 H₂O. Its record lists a doubt.", "ωB97M-V": 41.5, "PBE0-D3(BJ)": 45.2, "r²SCAN-D4": 43.4}, {"member": "Cr", "note": "[Cr(H₂O)₆]³⁺ + C₁₀H₁₂N₂O₈⁴⁻ ⇌ [Cr(C₁₀H₁₂N₂O₈)]⁻ + 6 H₂O.", "ωB97M-V": 36.6, "PBE0-D3(BJ)": 39.0, "r²SCAN-D4": 38.6}, {"member": "Fe", "note": "[Fe(H₂O)₆]³⁺ + C₁₀H₁₂N₂O₈⁴⁻ ⇌ [Fe(C₁₀H₁₂N₂O₈)(H₂O)]⁻ + 5 H₂O.", "ωB97M-V": 43.6, "PBE0-D3(BJ)": 45.4, "r²SCAN-D4": 46.9}, {"member": "Co", "note": "[Co(H₂O)₆]³⁺ + C₁₀H₁₂N₂O₈⁴⁻ ⇌ [Co(C₁₀H₁₂N₂O₈)]⁻ + 6 H₂O.", "ωB97M-V": 53.4, "PBE0-D3(BJ)": 57.6, "r²SCAN-D4": 58.2}, {"member": "Ga", "note": "[Ga(H₂O)₆]³⁺ + C₁₀H₁₂N₂O₈⁴⁻ ⇌ [Ga(C₁₀H₁₂N₂O₈)]⁻ + 6 H₂O. Its record lists a doubt.", "ωB97M-V": 37.8, "PBE0-D3(BJ)": 41.4, "r²SCAN-D4": 38.0}, {"member": "Y", "note": "[Y(H₂O)₈]³⁺ + C₁₀H₁₂N₂O₈⁴⁻ ⇌ [Y(C₁₀H₁₂N₂O₈)(H₂O)₂]⁻ + 6 H₂O.", "ωB97M-V": 35.0, "PBE0-D3(BJ)": 38.7, "r²SCAN-D4": 37.0}, {"member": "Ru", "note": "[Ru(H₂O)₆]³⁺ + C₁₀H₁₂N₂O₈⁴⁻ ⇌ [Ru(C₁₀H₁₂N₂O₈)(H₂O)]⁻ + 5 H₂O. Its record lists a doubt.", "ωB97M-V": 42.8, "PBE0-D3(BJ)": 47.4, "r²SCAN-D4": 47.4}, {"member": "In", "note": "[In(H₂O)₆]³⁺ + C₁₀H₁₂N₂O₈⁴⁻ ⇌ [In(C₁₀H₁₂N₂O₈)(H₂O)₂]⁻ + 4 H₂O.", "ωB97M-V": 40.3, "PBE0-D3(BJ)": 38.6, "r²SCAN-D4": 41.1}, {"member": "La", "note": "[La(H₂O)₉]³⁺ + C₁₀H₁₂N₂O₈⁴⁻ ⇌ [La(C₁₀H₁₂N₂O₈)(H₂O)₃]⁻ + 6 H₂O.", "ωB97M-V": 27.8, "PBE0-D3(BJ)": 31.7, "r²SCAN-D4": 30.0}, {"member": "Ce", "note": "[Ce(H₂O)₈]³⁺ + C₁₀H₁₂N₂O₈⁴⁻ ⇌ [Ce(C₁₀H₁₂N₂O₈)(H₂O)₂]⁻ + 6 H₂O.", "ωB97M-V": 29.3, "PBE0-D3(BJ)": 31.7, "r²SCAN-D4": 30.8}, {"member": "Au", "note": "[Au(H₂O)₄]³⁺ + C₁₀H₁₂N₂O₈⁴⁻ ⇌ [Au(C₁₀H₁₃N₂O₈)(OH)]⁻ + 3 H₂O.", "ωB97M-V": 42.4, "PBE0-D3(BJ)": 41.6, "r²SCAN-D4": 42.9}, {"member": "Bi", "note": "[Bi(H₂O)₈]³⁺ + C₁₀H₁₂N₂O₈⁴⁻ ⇌ [Bi(C₁₀H₁₂N₂O₈)(H₂O)₂]⁻ + 6 H₂O.", "ωB97M-V": 39.2, "PBE0-D3(BJ)": 42.9, "r²SCAN-D4": 40.8}], "agreement": {"margin": 0.5, "all methods": {"on_each_member's_sign": {"agree": 13, "disagree": 0}, "on_each_pair's_order": {"agree": 65, "disagree": 6, "too_close_to_tell": 7}}, "PBE0-D3(BJ) against ωB97M-V": {"on_each_member's_sign": {"agree": 13, "disagree": 0}, "on_each_pair's_order": {"agree": 66, "disagree": 5, "too_close_to_tell": 7}, "mean_difference": 2.68, "mean_absolute_difference_as_percent_of_the_mean_size": 7.9, "mean_absolute_difference_in_changes_between_members_as_percent_of_their_mean_size": 26.0}, "r²SCAN-D4 against ωB97M-V": {"on_each_member's_sign": {"agree": 13, "disagree": 0}, "on_each_pair's_order": {"agree": 73, "disagree": 1, "too_close_to_tell": 4}, "mean_difference": 1.88, "mean_absolute_difference_as_percent_of_the_mean_size": 5.2, "mean_absolute_difference_in_changes_between_members_as_percent_of_their_mean_size": 24.3}}}, {"quantity": "log₁₀ K of binding, with no outer waters", "methods_and_checks": ["Single points in def2-TZVPD and SMD water, with any CCSD(T) in a local approximation (DLPNO) and near its basis limit, on B3LYP-D4's structures and vibrations of the lowest forms that a learned potential proposed, at 25 °C. Each species' form was chosen by ωB97M-V, allowing for outer waters, and so needn't be its lowest without them, or in another method. Against 553 binding constants that were measured, or follow from measured constants, ωB97M-V's values with no outer waters were 9.3 powers of ten off on average (185% of their mean size), with a mean error of +9.3. The other methods' average misses were: PBE0-D3(BJ) 10.0, r²SCAN-D4 10.1, LC-ωPBE-D3(BJ) 10.4, CCSD(T) 9.1 (on 188). Between like-charged cases that differ only in the ion or the ligand, the 2741 changes were off by 121% of their measured mean size, and 93% of the 1754 of a power of ten or more had the right sign. Within one oxidation state, the 2708 changes were off by 120% of their measured mean size, and 93% of the 1736 of a power of ten or more had the right sign. The check of ωB97M-V, whose marks were 2 powers of ten, 50% and 85%, was missed."], "members": [{"member": "Al", "note": "[Al(H₂O)₆]³⁺ + C₁₀H₁₂N₂O₈⁴⁻ ⇌ [Al(C₁₀H₁₂N₂O₈)]⁻ + 6 H₂O.", "ωB97M-V": 66.4, "PBE0-D3(BJ)": 67.2, "r²SCAN-D4": 63.7, "LC-ωPBE-D3(BJ)": 71.0}, {"member": "Sc", "note": "[Sc(H₂O)₇]³⁺ + C₁₀H₁₂N₂O₈⁴⁻ ⇌ [Sc(C₁₀H₁₂N₂O₈)(H₂O)]⁻ + 6 H₂O. Its record lists a doubt.", "ωB97M-V": 62.6, "PBE0-D3(BJ)": 64.1, "r²SCAN-D4": 62.3, "LC-ωPBE-D3(BJ)": 66.5}, {"member": "Cr", "note": "[Cr(H₂O)₆]³⁺ + C₁₀H₁₂N₂O₈⁴⁻ ⇌ [Cr(C₁₀H₁₂N₂O₈)]⁻ + 6 H₂O.", "ωB97M-V": 71.2, "PBE0-D3(BJ)": 72.2, "r²SCAN-D4": 72.7, "LC-ωPBE-D3(BJ)": 74.9}, {"member": "Fe", "note": "[Fe(H₂O)₆]³⁺ + C₁₀H₁₂N₂O₈⁴⁻ ⇌ [Fe(C₁₀H₁₂N₂O₈)(H₂O)]⁻ + 5 H₂O.", "ωB97M-V": 71.5, "PBE0-D3(BJ)": 72.6, "r²SCAN-D4": 73.9, "LC-ωPBE-D3(BJ)": 74.9}, {"member": "Co", "note": "[Co(H₂O)₆]³⁺ + C₁₀H₁₂N₂O₈⁴⁻ ⇌ [Co(C₁₀H₁₂N₂O₈)]⁻ + 6 H₂O.", "ωB97M-V": 86.9, "PBE0-D3(BJ)": 89.0, "r²SCAN-D4": 90.0, "LC-ωPBE-D3(BJ)": 93.2}, {"member": "Ga", "note": "[Ga(H₂O)₆]³⁺ + C₁₀H₁₂N₂O₈⁴⁻ ⇌ [Ga(C₁₀H₁₂N₂O₈)]⁻ + 6 H₂O. Its record lists a doubt.", "ωB97M-V": 71.0, "PBE0-D3(BJ)": 72.1, "r²SCAN-D4": 69.8, "LC-ωPBE-D3(BJ)": 75.5}, {"member": "Y", "note": "[Y(H₂O)₈]³⁺ + C₁₀H₁₂N₂O₈⁴⁻ ⇌ [Y(C₁₀H₁₂N₂O₈)(H₂O)₂]⁻ + 6 H₂O.", "ωB97M-V": 49.2, "PBE0-D3(BJ)": 49.9, "r²SCAN-D4": 47.7, "LC-ωPBE-D3(BJ)": 52.4}, {"member": "Ru", "note": "[Ru(H₂O)₆]³⁺ + C₁₀H₁₂N₂O₈⁴⁻ ⇌ [Ru(C₁₀H₁₂N₂O₈)(H₂O)]⁻ + 5 H₂O. Its record lists a doubt.", "ωB97M-V": 74.4, "PBE0-D3(BJ)": 77.8, "r²SCAN-D4": 78.5, "LC-ωPBE-D3(BJ)": 77.7}, {"member": "In", "note": "[In(H₂O)₆]³⁺ + C₁₀H₁₂N₂O₈⁴⁻ ⇌ [In(C₁₀H₁₂N₂O₈)(H₂O)₂]⁻ + 4 H₂O.", "ωB97M-V": 61.1, "PBE0-D3(BJ)": 60.0, "r²SCAN-D4": 60.8, "LC-ωPBE-D3(BJ)": 62.1}, {"member": "La", "note": "[La(H₂O)₉]³⁺ + C₁₀H₁₂N₂O₈⁴⁻ ⇌ [La(C₁₀H₁₂N₂O₈)(H₂O)₃]⁻ + 6 H₂O.", "ωB97M-V": 36.9, "PBE0-D3(BJ)": 37.9, "r²SCAN-D4": 35.7, "LC-ωPBE-D3(BJ)": 39.5}, {"member": "Ce", "note": "[Ce(H₂O)₈]³⁺ + C₁₀H₁₂N₂O₈⁴⁻ ⇌ [Ce(C₁₀H₁₂N₂O₈)(H₂O)₂]⁻ + 6 H₂O.", "ωB97M-V": 43.6, "PBE0-D3(BJ)": 44.7, "r²SCAN-D4": 43.0, "LC-ωPBE-D3(BJ)": 46.8}, {"member": "Au", "note": "[Au(H₂O)₄]³⁺ + C₁₀H₁₂N₂O₈⁴⁻ ⇌ [Au(C₁₀H₁₃N₂O₈)(OH)]⁻ + 3 H₂O.", "ωB97M-V": 82.0, "PBE0-D3(BJ)": 85.0, "r²SCAN-D4": 86.5, "LC-ωPBE-D3(BJ)": 84.3}, {"member": "Bi", "note": "[Bi(H₂O)₈]³⁺ + C₁₀H₁₂N₂O₈⁴⁻ ⇌ [Bi(C₁₀H₁₂N₂O₈)(H₂O)₂]⁻ + 6 H₂O.", "ωB97M-V": 58.0, "PBE0-D3(BJ)": 59.6, "r²SCAN-D4": 57.7, "LC-ωPBE-D3(BJ)": 61.7}], "agreement": {"margin": 0.5, "all methods": {"on_each_member's_sign": {"agree": 13, "disagree": 0}, "on_each_pair's_order": {"agree": 74, "disagree": 2, "too_close_to_tell": 2}}, "PBE0-D3(BJ) against ωB97M-V": {"on_each_member's_sign": {"agree": 13, "disagree": 0}, "on_each_pair's_order": {"agree": 74, "disagree": 0, "too_close_to_tell": 4}, "mean_difference": 1.33, "mean_absolute_difference_as_percent_of_the_mean_size": 2.3, "mean_absolute_difference_in_changes_between_members_as_percent_of_their_mean_size": 7.0}, "r²SCAN-D4 against ωB97M-V": {"on_each_member's_sign": {"agree": 13, "disagree": 0}, "on_each_pair's_order": {"agree": 75, "disagree": 0, "too_close_to_tell": 3}, "mean_difference": 0.577, "mean_absolute_difference_as_percent_of_the_mean_size": 2.8, "mean_absolute_difference_in_changes_between_members_as_percent_of_their_mean_size": 15.6}, "LC-ωPBE-D3(BJ) against ωB97M-V": {"on_each_member's_sign": {"agree": 13, "disagree": 0}, "on_each_pair's_order": {"agree": 74, "disagree": 0, "too_close_to_tell": 4}, "mean_difference": 3.52, "mean_absolute_difference_as_percent_of_the_mean_size": 5.5, "mean_absolute_difference_in_changes_between_members_as_percent_of_their_mean_size": 8.2}}}, {"quantity": "the product's shortest bond from the centre to that ligand, in Å", "methods_and_checks": ["B3LYP-D4 in C-PCM water, with no outer waters. Each species' form was chosen by ωB97M-V, allowing for outer waters, and so needn't be its lowest without them, or in another method."], "members": [{"member": "Al", "note": "In [Al(C₁₀H₁₂N₂O₈)]⁻.", "B3LYP-D4": 1.865}, {"member": "Sc", "note": "In [Sc(C₁₀H₁₂N₂O₈)(H₂O)]⁻.", "B3LYP-D4": 2.083}, {"member": "Cr", "note": "In [Cr(C₁₀H₁₂N₂O₈)]⁻.", "B3LYP-D4": 1.969}, {"member": "Fe", "note": "In [Fe(C₁₀H₁₂N₂O₈)(H₂O)]⁻.", "B3LYP-D4": 1.985}, {"member": "Co", "note": "In [Co(C₁₀H₁₂N₂O₈)]⁻.", "B3LYP-D4": 1.902}, {"member": "Ga", "note": "In [Ga(C₁₀H₁₂N₂O₈)]⁻.", "B3LYP-D4": 1.958}, {"member": "Y", "note": "In [Y(C₁₀H₁₂N₂O₈)(H₂O)₂]⁻.", "B3LYP-D4": 2.293}, {"member": "Ru", "note": "In [Ru(C₁₀H₁₂N₂O₈)(H₂O)]⁻.", "B3LYP-D4": 1.998}, {"member": "In", "note": "In [In(C₁₀H₁₂N₂O₈)(H₂O)₂]⁻.", "B3LYP-D4": 2.213}, {"member": "La", "note": "In [La(C₁₀H₁₂N₂O₈)(H₂O)₃]⁻.", "B3LYP-D4": 2.476}, {"member": "Ce", "note": "In [Ce(C₁₀H₁₂N₂O₈)(H₂O)₂]⁻.", "B3LYP-D4": 2.423}, {"member": "Au", "note": "In [Au(C₁₀H₁₃N₂O₈)(OH)]⁻.", "B3LYP-D4": 2.008}, {"member": "Bi", "note": "In [Bi(C₁₀H₁₂N₂O₈)(H₂O)₂]⁻.", "B3LYP-D4": 2.377}]}]}